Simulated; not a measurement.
{"material": "amorphous AlBO₃ on InGaP₂", "family": "amorphous insulators on silicon, germanium and other cubic channels", "design": {"channel": "InGaP2", "host": "B", "guest": "Al", "share": 0.5, "nitrogen": 0}, "what": "one periodic stack of amorphous AlBO₃ and InGaP₂(001), with two interfaces", "formula": "Al32Ga24In24B32O108P40", "method": "A stack is periodic, with two abrupt interfaces on InGaP₂(001), and has no native oxide, interlayer, hydrogen or fixed charge. Both of the channel's faces end in Ga and In. The insulator has just enough extra anions to take the electrons of the faces' cut bonds. The channel is an unstrained, ordered cell of eight atoms, and not a random alloy. The insulator was melted and quenched between the faces by the learned potential PET-MAD, with every mass set to 25 u, under restraints that keep the channel whole, its back bonds free of anions, the anions apart and the film unpolarised. Then r²SCAN relaxed it for up to about eight steps at one k-point, with the channel's inner planes held, and lined up the two sides by the potentials at their atoms. The insulator's edges are medians over 6 cells of the glass alone, which PET-MAD quenched and r²SCAN relaxed. They are from PBE0 with 1/ε∞ of exact exchange, in one snapshot of PET-MAD's zero-point and 300 K vibrations. The channel's edges are HSE06's at r²SCAN's lattice, with the valence edge raised as spin–orbit coupling raises r²SCAN's. The code is our DFT code, but for the channel's lattice and spin–orbit shift and the glass's ε∞, which are VASP's.", "check_against_measurements": {"summary": "This method failed its check, against internal photoemission from one group on 12 channels and photoemission from seven groups on silicon. Between channels, a change in the insulator's conduction edge over the channel's valence edge was 0.68 eV off (root mean square), where 0.5 was allowed and predicting no change gives 0.70. A change of insulator was 0.69 eV off for electrons, against 0.64, and 0.87 for holes, against 0.92. Without silica, both were about twice as far off as predicting no change. Against internal photoemission, the conduction edges of insulators other than silica lay 0.5 eV too low on silicon, on average, and 0.5 eV too high on germanium. Barriers for holes were 0.7 eV too high on average, and Al₂O₃'s and HfO₂'s on silicon 0.9 to 2.3 eV too high. Nine of the alloy channels weren't compared, SiGe among them. The channel's gap, which the barrier for electrons subtracts, is unchecked, as are the density, the permittivity and the bonds.", "properties": {}}, "caveats": ["The potential feels no long-range field, and it sets where the ions near the interface end up, and so the interface's dipole. Melting eight pairs again in r²SCAN moved their mean barriers by up to 0.7 eV, and the standard errors leave that out.", "A stack has a gap if r²SCAN gives it over 0.3 eV at its one k-point. The others are averaged in, and the mean is unsound if they are the majority.", "By our own rule, a cell is partly crystallised if its cations' strongest Bragg peak is over half a perfect crystal's. Glassy ones have 0.15 to 0.4 of it, and some lie between.", "The hybrid's gaps of these glasses can miss those of real films by about 2 eV either way. Silica's is 9.9 eV against a measured 8.9 (Afanas'ev and Stesmans, 2000)."], "this_stack": {"electron_barrier_ev": 2.696, "hole_barrier_ev": 4.045, "r2scan_gap_at_one_k_point_ev": 1.848}, "mean_of_all_stacks": {"electron_barrier_ev": 3.414, "hole_barrier_ev": 3.325, "percent_with_a_gap": 100.0}, "partly_crystallised": false, "strongest_bragg_peak_of_the_cations": 0.247, "mean_atom_of_the_channel_faces": {"bonds_to_insulator_anions": 2.375, "bonds_to_insulator_cations": 0.188, "bonds_along_the_face": 0.0, "share_with_under_four_bonds": 0.0}, "largest_force_left_ev_angstrom": 0.38, "quench_ps": 13.8, "structure_from_learned_potential": {"lattice_angstrom": [[11.355, 0.0, 0.0], [0.0, 11.355, 0.0], [0.0, 0.0, 32.277]], "sites_fractional": [["Ga", 0.9955, 0.9941, 0.4407], ["In", 0.3122, 0.3015, 0.447], ["Ga", 0.9935, 0.5225, 0.4449], ["In", 0.2775, 0.7695, 0.4481], ["Ga", 0.4934, 0.9939, 0.4251], ["In", 0.7283, 0.2303, 0.4362], ["Ga", 0.5188, 0.5169, 0.4251], ["In", 0.7559, 0.763, 0.4452], ["P", 0.1229, 0.3807, 0.4056], ["P", 0.3802, 0.1405, 0.394], ["P", 0.1228, 0.8724, 0.4004], ["P", 0.3807, 0.6388, 0.3936], ["P", 0.6193, 0.3708, 0.3874], ["P", 0.8901, 0.128, 0.3974], ["P", 0.6233, 0.8694, 0.3912], ["P", 0.888, 0.6375, 0.3962], ["Ga", 0.0089, 0.2555, 0.3553], ["In", 0.2466, 0.0015, 0.353], ["Ga", 0.0054, 0.7522, 0.3531], ["In", 0.2456, 0.5006, 0.3539], ["Ga", 0.4997, 0.2502, 0.3481], ["In", 0.7551, 0.0039, 0.3513], ["Ga", 0.5026, 0.7519, 0.3499], ["In", 0.7597, 0.5083, 0.3518], ["P", 0.1144, 0.125, 0.3078], ["P", 0.3856, 0.375, 0.3078], ["P", 0.1144, 0.625, 0.3078], ["P", 0.3856, 0.875, 0.3078], ["P", 0.6144, 0.125, 0.3078], ["P", 0.8856, 0.375, 0.3078], ["P", 0.6144, 0.625, 0.3078], ["P", 0.8856, 0.875, 0.3078], ["Ga", 0.0, 0.0, 0.2638], ["In", 0.25, 0.25, 0.2638], ["Ga", 0.0, 0.5, 0.2638], ["In", 0.25, 0.75, 0.2638], ["Ga", 0.5, 0.0, 0.2638], ["In", 0.75, 0.25, 0.2638], ["Ga", 0.5, 0.5, 0.2638], ["In", 0.75, 0.75, 0.2638], ["P", 0.1144, 0.375, 0.2199], ["P", 0.3856, 0.125, 0.2199], ["P", 0.1144, 0.875, 0.2199], ["P", 0.3856, 0.625, 0.2199], ["P", 0.6144, 0.375, 0.2199], ["P", 0.8856, 0.125, 0.2199], ["P", 0.6144, 0.875, 0.2199], ["P", 0.8856, 0.625, 0.2199], ["Ga", 0.0, 0.25, 0.1759], ["In", 0.25, 0.0, 0.1759], ["Ga", 0.0, 0.75, 0.1759], ["In", 0.25, 0.5, 0.1759], ["Ga", 0.5, 0.25, 0.1759], ["In", 0.75, 0.0, 0.1759], ["Ga", 0.5, 0.75, 0.1759], ["In", 0.75, 0.5, 0.1759], ["P", 0.1144, 0.125, 0.1319], ["P", 0.3856, 0.375, 0.1319], ["P", 0.1144, 0.625, 0.1319], ["P", 0.3856, 0.875, 0.1319], ["P", 0.6144, 0.125, 0.1319], ["P", 0.8856, 0.375, 0.1319], ["P", 0.6144, 0.625, 0.1319], ["P", 0.8856, 0.875, 0.1319], ["Ga", 0.9939, 0.0058, 0.0885], ["In", 0.257, 0.2485, 0.0868], ["Ga", 0.0046, 0.4952, 0.0869], ["In", 0.2493, 0.7488, 0.0878], ["Ga", 0.5086, 0.9959, 0.0884], ["In", 0.7529, 0.2502, 0.0873], ["Ga", 0.4935, 0.5074, 0.0898], ["In", 0.7482, 0.7549, 0.0874], ["P", 0.1353, 0.3853, 0.0421], ["P", 0.4044, 0.127, 0.044], ["P", 0.1168, 0.8871, 0.0474], ["P", 0.3885, 0.6316, 0.0427], ["P", 0.6176, 0.3918, 0.0492], ["P", 0.8837, 0.1255, 0.0402], ["P", 0.6336, 0.8955, 0.0427], ["P", 0.8858, 0.624, 0.0443], ["Ga", 0.0384, 0.2298, 0.0074], ["In", 0.2714, 0.9898, 0.0049], ["Ga", 0.0032, 0.7575, 0.0077], ["In", 0.2839, 0.4985, 0.9896], ["Ga", 0.5169, 0.2687, 0.0041], ["In", 0.7347, 0.0505, 0.9822], ["Ga", 0.5089, 0.7725, 0.0046], ["In", 0.724, 0.534, 0.0009], ["Al", 0.0948, 0.0595, 0.7878], ["O", 0.4211, 0.5904, 0.9433], ["O", 0.0875, 0.084, 0.4745], ["B", 0.4362, 0.2403, 0.6751], ["O", 0.4874, 0.4419, 0.8296], ["Al", 0.9766, 0.0494, 0.8917], ["Al", 0.5396, 0.8381, 0.7991], ["Al", 0.4023, 0.6309, 0.6417], ["Al", 0.523, 0.577, 0.85], ["O", 0.3408, 0.7006, 0.6007], ["Al", 0.8535, 0.7839, 0.7083], ["O", 0.688, 0.1915, 0.5848], ["O", 0.4305, 0.0636, 0.9071], ["O", 0.1922, 0.4345, 0.8567], ["Al", 0.0525, 0.3905, 0.7265], ["B", 0.9898, 0.678, 0.8364], ["Al", 0.5651, 0.4126, 0.6405], ["O", 0.9639, 0.855, 0.539], ["O", 0.1227, 0.5667, 0.5431], ["O", 0.5263, 0.6748, 0.6736], ["O", 0.742, 0.3629, 0.8858], ["O", 0.4332, 0.4485, 0.4688], ["O", 0.6791, 0.3374, 0.7838], ["O", 0.4998, 0.1774, 0.8486], ["B", 0.3575, 0.2827, 0.9379], ["B", 0.8713, 0.8142, 0.8733], ["Al", 0.0637, 0.3003, 0.6345], ["O", 0.5041, 0.0456, 0.6116], ["O", 0.8575, 0.1732, 0.7973], ["B", 0.1674, 0.6618, 0.9443], ["O", 0.5093, 0.2631, 0.6403], ["Al", 0.8045, 0.1717, 0.548], ["B", 0.683, 0.3199, 0.575], ["B", 0.4596, 0.1649, 0.8875], ["B", 0.9513, 0.6337, 0.6403], ["O", 0.7469, 0.1254, 0.501], ["O", 0.3284, 0.3208, 0.8055], ["O", 0.0215, 0.6241, 0.8716], ["Al", 0.3187, 0.4794, 0.8318], ["O", 0.0627, 0.9568, 0.6156], ["O", 0.4489, 0.271, 0.9109], ["O", 0.1677, 0.7645, 0.6655], ["O", 0.0162, 0.0817, 0.7403], ["O", 0.6711, 0.9195, 0.8073], ["O", 0.868, 0.5539, 0.6386], ["O", 0.2618, 0.5791, 0.6661], ["O", 0.9505, 0.884, 0.898], ["O", 0.594, 0.6057, 0.8987], ["O", 0.3734, 0.6094, 0.8597], ["B", 0.9245, 0.3697, 0.943], ["O", 0.8908, 0.4465, 0.4778], ["Al", 0.5046, 0.8772, 0.51], ["O", 0.4124, 0.9012, 0.4642], ["Al", 0.6849, 0.346, 0.9357], ["Al", 0.8331, 0.3216, 0.7915], ["Al", 0.7627, 0.4386, 0.5048], ["B", 0.1702, 0.6525, 0.6549], ["B", 0.1889, 0.499, 0.7665], ["O", 0.8917, 0.9007, 0.4696], ["O", 0.4299, 0.4817, 0.6324], ["B", 0.5489, 0.5777, 0.9427], ["B", 0.9138, 0.9042, 0.9405], ["O", 0.4315, 0.257, 0.5009], ["Al", 0.8518, 0.4092, 0.6231], ["O", 0.1553, 0.0271, 0.5427], ["Al", 0.6104, 0.8102, 0.6927], ["O", 0.1051, 0.1559, 0.6332], ["O", 0.8981, 0.0226, 0.9449], ["B", 0.1486, 0.6315, 0.5091], ["O", 0.8715, 0.1463, 0.8715], ["B", 0.0172, 0.6331, 0.7574], ["O", 0.0745, 0.6005, 0.6307], ["O", 0.7539, 0.8889, 0.6796], ["Al", 0.4824, 0.2919, 0.8143], ["O", 0.5781, 0.7124, 0.8303], ["Al", 0.3685, 0.6944, 0.9051], ["O", 0.5592, 0.3305, 0.5613], ["Al", 0.0141, 0.9832, 0.5611], ["O", 0.5981, 0.464, 0.9538], ["B", 0.45, 0.1409, 0.741], ["B", 0.7563, 0.0073, 0.6764], ["O", 0.4045, 0.8834, 0.9755], ["O", 0.1624, 0.3761, 0.767], ["O", 0.4569, 0.7063, 0.5182], ["O", 0.2518, 0.1741, 0.5033], ["O", 0.387, 0.0696, 0.7641], ["O", 0.3523, 0.3169, 0.6856], ["O", 0.9045, 0.8203, 0.9688], ["Al", 0.8397, 0.2393, 0.7032], ["O", 0.6415, 0.8037, 0.4984], ["O", 0.6365, 0.5197, 0.5245], ["O", 0.0085, 0.3014, 0.9576], ["O", 0.1548, 0.1289, 0.9802], ["O", 0.6039, 0.8341, 0.7474], ["Al", 0.4876, 0.9415, 0.9317], ["O", 0.4585, 0.1425, 0.6988], ["O", 0.8997, 0.2975, 0.6579], ["O", 0.1294, 0.6878, 0.983], ["Al", 0.3649, 0.0082, 0.5863], ["O", 0.3985, 0.8855, 0.7988], ["O", 0.2616, 0.0168, 0.6246], ["B", 0.1598, 0.0894, 0.5071], ["O", 0.9259, 0.1043, 0.5646], ["B", 0.9541, 0.0179, 0.7145], ["B", 0.7108, 0.8792, 0.7704], ["Al", 0.5326, 0.3827, 0.5073], ["B", 0.3294, 0.9697, 0.7823], ["O", 0.9451, 0.4149, 0.9019], ["O", 0.5193, 0.2312, 0.7619], ["O", 0.1126, 0.0974, 0.9082], ["B", 0.1486, 0.0505, 0.6242], ["O", 0.8194, 0.3952, 0.9621], ["O", 0.699, 0.3941, 0.6117], ["O", 0.2284, 0.7364, 0.9201], ["O", 0.9935, 0.0378, 0.8299], ["B", 0.6366, 0.2723, 0.7522], ["O", 0.6615, 0.3432, 0.48], ["B", 0.1678, 0.1583, 0.9374], ["O", 0.1585, 0.1932, 0.7997], ["Al", 0.5299, 0.1884, 0.5889], ["Al", 0.6221, 0.7559, 0.8832], ["O", 0.5247, 0.9065, 0.6641], ["O", 0.9125, 0.3371, 0.741], ["B", 0.3573, 0.1923, 0.5237], ["O", 0.4815, 0.8102, 0.9003], ["B", 0.9087, 0.8194, 0.5037], ["O", 0.6252, 0.6149, 0.4502], ["Al", 0.0899, 0.4956, 0.8877], ["O", 0.6923, 0.2435, 0.7173], ["O", 0.6393, 0.2228, 0.9671], ["O", 0.6681, 0.0634, 0.6569], ["O", 0.1151, 0.6096, 0.4695], ["O", 0.2012, 0.3883, 0.6086], ["B", 0.6401, 0.0727, 0.4934], ["O", 0.9315, 0.747, 0.6513], ["O", 0.2259, 0.7281, 0.5131], ["O", 0.6321, 0.9523, 0.9458], ["O", 0.7151, 0.6843, 0.6975], ["Al", 0.28, 0.4202, 0.6542], ["O", 0.6032, 0.6646, 0.9725], ["O", 0.8636, 0.7114, 0.4966], ["B", 0.2191, 0.2878, 0.7933], ["O", 0.8504, 0.0751, 0.6953], ["O", 0.9808, 0.9087, 0.6995], ["O", 0.9448, 0.6758, 0.73], ["O", 0.883, 0.4075, 0.832], ["O", 0.6326, 0.4899, 0.6812], ["O", 0.7857, 0.3367, 0.5484], ["O", 0.8165, 0.8649, 0.7544], ["O", 0.6067, 0.0877, 0.4523], ["O", 0.2483, 0.245, 0.9275], ["O", 0.121, 0.3725, 0.6797], ["O", 0.1629, 0.5384, 0.9357], ["O", 0.2118, 0.9639, 0.7831], ["O", 0.9859, 0.3907, 0.5956], ["Al", 0.5942, 0.655, 0.5021], ["Al", 0.1027, 0.4889, 0.5868], ["B", 0.5642, 0.003, 0.6456], ["O", 0.0974, 0.5434, 0.7403], ["B", 0.8499, 0.3924, 0.8717], ["B", 0.9001, 0.1214, 0.8314], ["O", 0.3817, 0.3362, 0.9759], ["O", 0.3897, 0.8956, 0.5513], ["O", 0.2767, 0.5504, 0.7842], ["O", 0.3862, 0.1533, 0.5627], ["Al", 0.3423, 0.746, 0.5507], ["O", 0.033, 0.6407, 0.7986], ["Al", 0.0466, 0.8514, 0.6548], ["O", 0.7638, 0.7997, 0.8886], ["O", 0.9127, 0.7707, 0.8371], ["O", 0.5702, 0.0192, 0.521], ["B", 0.6305, 0.6066, 0.6844]]}, "structure_after_r2scan": {"lattice_angstrom": [[11.355, 0.0, 0.0], [0.0, 11.355, 0.0], [0.0, 0.0, 32.277]], "sites_fractional": [["Ga", 0.9842, 0.9788, 0.4425], ["In", 0.3043, 0.3017, 0.443], ["Ga", 0.9738, 0.509, 0.4462], ["In", 0.2695, 0.7565, 0.4492], ["Ga", 0.4834, 0.986, 0.4267], ["In", 0.7195, 0.2187, 0.4378], ["Ga", 0.5155, 0.5097, 0.4248], ["In", 0.7428, 0.7527, 0.4463], ["P", 0.1128, 0.3743, 0.4051], ["P", 0.3768, 0.1366, 0.3941], ["P", 0.1184, 0.866, 0.4017], ["P", 0.3776, 0.6335, 0.3939], ["P", 0.6187, 0.364, 0.3885], ["P", 0.8869, 0.1216, 0.3999], ["P", 0.6161, 0.8649, 0.3924], ["P", 0.8803, 0.6324, 0.3969], ["Ga", 0.0049, 0.25, 0.3551], ["In", 0.2425, 0.9971, 0.3534], ["Ga", 0.001, 0.747, 0.3536], ["In", 0.2408, 0.4961, 0.354], ["Ga", 0.4974, 0.2469, 0.3482], ["In", 0.7509, 0.9994, 0.3523], ["Ga", 0.4988, 0.7486, 0.3497], ["In", 0.7555, 0.5038, 0.3516], ["P", 0.1144, 0.125, 0.3078], ["P", 0.3856, 0.375, 0.3078], ["P", 0.1144, 0.625, 0.3078], ["P", 0.3856, 0.875, 0.3078], ["P", 0.6144, 0.125, 0.3078], ["P", 0.8856, 0.375, 0.3078], ["P", 0.6144, 0.625, 0.3078], ["P", 0.8856, 0.875, 0.3078], ["Ga", 0.0, 0.0, 0.2638], ["In", 0.25, 0.25, 0.2638], ["Ga", 0.0, 0.5, 0.2638], ["In", 0.25, 0.75, 0.2638], ["Ga", 0.5, 0.0, 0.2638], ["In", 0.75, 0.25, 0.2638], ["Ga", 0.5, 0.5, 0.2638], ["In", 0.75, 0.75, 0.2638], ["P", 0.1144, 0.375, 0.2199], ["P", 0.3856, 0.125, 0.2199], ["P", 0.1144, 0.875, 0.2199], ["P", 0.3856, 0.625, 0.2199], ["P", 0.6144, 0.375, 0.2199], ["P", 0.8856, 0.125, 0.2199], ["P", 0.6144, 0.875, 0.2199], ["P", 0.8856, 0.625, 0.2199], ["Ga", 0.0, 0.25, 0.1759], ["In", 0.25, 0.0, 0.1759], ["Ga", 0.0, 0.75, 0.1759], ["In", 0.25, 0.5, 0.1759], ["Ga", 0.5, 0.25, 0.1759], ["In", 0.75, 0.0, 0.1759], ["Ga", 0.5, 0.75, 0.1759], ["In", 0.75, 0.5, 0.1759], ["P", 0.1144, 0.125, 0.1319], ["P", 0.3856, 0.375, 0.1319], ["P", 0.1144, 0.625, 0.1319], ["P", 0.3856, 0.875, 0.1319], ["P", 0.6144, 0.125, 0.1319], ["P", 0.8856, 0.375, 0.1319], ["P", 0.6144, 0.625, 0.1319], ["P", 0.8856, 0.875, 0.1319], ["Ga", 0.9933, 0.0038, 0.0871], ["In", 0.2542, 0.2483, 0.0868], ["Ga", 0.0029, 0.4932, 0.0871], ["In", 0.2494, 0.7492, 0.0886], ["Ga", 0.5077, 0.9952, 0.088], ["In", 0.7541, 0.2478, 0.0868], ["Ga", 0.4968, 0.5041, 0.0905], ["In", 0.7498, 0.7528, 0.0869], ["P", 0.1271, 0.3787, 0.041], ["P", 0.3973, 0.1217, 0.0437], ["P", 0.1132, 0.8779, 0.0455], ["P", 0.388, 0.6271, 0.0452], ["P", 0.6124, 0.3839, 0.0485], ["P", 0.8771, 0.1185, 0.0385], ["P", 0.628, 0.8884, 0.0412], ["P", 0.8805, 0.6142, 0.0438], ["Ga", 0.0279, 0.2257, 0.0049], ["In", 0.2657, 0.9847, 0.0036], ["Ga", 0.01, 0.7354, 0.0075], ["In", 0.2761, 0.4977, 0.9946], ["Ga", 0.5045, 0.2633, 0.0032], ["In", 0.7192, 0.0347, 0.9815], ["Ga", 0.5002, 0.7627, 0.0041], ["In", 0.7148, 0.5255, 0.9996], ["Al", 0.0664, 0.0258, 0.7867], ["O", 0.399, 0.5762, 0.9446], ["O", 0.0543, 0.0392, 0.4896], ["B", 0.3987, 0.2027, 0.6733], ["O", 0.4608, 0.4174, 0.8269], ["Al", 0.957, 0.0311, 0.8929], ["Al", 0.5096, 0.8038, 0.7974], ["Al", 0.37, 0.5993, 0.6426], ["Al", 0.4976, 0.5481, 0.8504], ["O", 0.3209, 0.6691, 0.6], ["Al", 0.8217, 0.7493, 0.7033], ["O", 0.6634, 0.1665, 0.5859], ["O", 0.4121, 0.0457, 0.9067], ["O", 0.1635, 0.4059, 0.8531], ["Al", 0.0173, 0.3564, 0.7276], ["B", 0.9636, 0.675, 0.8261], ["Al", 0.5311, 0.3781, 0.6449], ["O", 0.9585, 0.8384, 0.5381], ["O", 0.1146, 0.5351, 0.5415], ["O", 0.4924, 0.6415, 0.6751], ["O", 0.7127, 0.3431, 0.8843], ["O", 0.4275, 0.4379, 0.4669], ["O", 0.6363, 0.295, 0.7821], ["O", 0.4805, 0.1586, 0.848], ["B", 0.3423, 0.2693, 0.9377], ["B", 0.8484, 0.7954, 0.8724], ["Al", 0.0317, 0.275, 0.6346], ["O", 0.4681, 0.0159, 0.6093], ["O", 0.8216, 0.14, 0.7986], ["B", 0.1454, 0.6355, 0.9409], ["O", 0.4741, 0.2299, 0.6395], ["Al", 0.7883, 0.1507, 0.5523], ["B", 0.651, 0.2953, 0.5778], ["B", 0.4427, 0.1472, 0.8874], ["B", 0.9182, 0.6083, 0.6313], ["O", 0.736, 0.106, 0.5047], ["O", 0.3059, 0.2914, 0.8033], ["O", 0.9935, 0.5973, 0.855], ["Al", 0.2932, 0.4512, 0.8307], ["O", 0.0418, 0.9347, 0.6155], ["O", 0.4362, 0.2524, 0.9116], ["O", 0.1321, 0.735, 0.6629], ["O", 0.9795, 0.0437, 0.7405], ["O", 0.6427, 0.8844, 0.8044], ["O", 0.8347, 0.5313, 0.6235], ["O", 0.2261, 0.5501, 0.6651], ["O", 0.9275, 0.8651, 0.8966], ["O", 0.5686, 0.5817, 0.8986], ["O", 0.3483, 0.5794, 0.8607], ["B", 0.9051, 0.3587, 0.939], ["O", 0.8717, 0.4283, 0.4791], ["Al", 0.4888, 0.8634, 0.5119], ["O", 0.4027, 0.8891, 0.4648], ["Al", 0.6644, 0.3328, 0.9355], ["Al", 0.7936, 0.2853, 0.7895], ["Al", 0.7456, 0.4201, 0.5079], ["B", 0.1348, 0.6229, 0.6526], ["B", 0.1536, 0.4662, 0.7684], ["O", 0.8795, 0.8796, 0.469], ["O", 0.3977, 0.4494, 0.6357], ["B", 0.528, 0.5595, 0.9433], ["B", 0.9042, 0.8794, 0.9406], ["O", 0.3967, 0.2545, 0.5006], ["Al", 0.8215, 0.3809, 0.613], ["O", 0.1612, 0.0056, 0.5499], ["Al", 0.5772, 0.7778, 0.6905], ["O", 0.0691, 0.1297, 0.6406], ["O", 0.8862, 0.9968, 0.9468], ["B", 0.1365, 0.6069, 0.5088], ["O", 0.8454, 0.1212, 0.8728], ["B", 0.9873, 0.6151, 0.7501], ["O", 0.0437, 0.5713, 0.6268], ["O", 0.7199, 0.858, 0.6777], ["Al", 0.4633, 0.2665, 0.8113], ["O", 0.5525, 0.6819, 0.8295], ["Al", 0.3467, 0.6749, 0.9042], ["O", 0.5347, 0.3024, 0.5601], ["Al", 0.0045, 0.9682, 0.5599], ["O", 0.5751, 0.4465, 0.9549], ["B", 0.4131, 0.0996, 0.7381], ["B", 0.7209, 0.9765, 0.6744], ["O", 0.3951, 0.8709, 0.975], ["O", 0.1338, 0.342, 0.7663], ["O", 0.4438, 0.6887, 0.5183], ["O", 0.2413, 0.1305, 0.4976], ["O", 0.3564, 0.0239, 0.7613], ["O", 0.317, 0.2801, 0.6856], ["O", 0.9125, 0.7892, 0.9663], ["Al", 0.8023, 0.2135, 0.6977], ["O", 0.6273, 0.7921, 0.501], ["O", 0.6194, 0.5025, 0.5261], ["O", 0.9899, 0.2925, 0.9544], ["O", 0.1422, 0.12, 0.9788], ["O", 0.5716, 0.7975, 0.7454], ["Al", 0.4743, 0.9237, 0.9299], ["O", 0.419, 0.1022, 0.6958], ["O", 0.8639, 0.2753, 0.6532], ["O", 0.1353, 0.6521, 0.9839], ["Al", 0.3167, 0.9907, 0.5822], ["O", 0.3661, 0.8439, 0.7976], ["O", 0.2364, 0.0066, 0.6276], ["B", 0.1528, 0.0566, 0.5112], ["O", 0.9153, 0.0885, 0.5666], ["B", 0.919, 0.9859, 0.7126], ["B", 0.6811, 0.8387, 0.7681], ["Al", 0.5143, 0.3674, 0.5077], ["B", 0.2962, 0.9277, 0.7806], ["O", 0.9177, 0.3949, 0.896], ["O", 0.4822, 0.1909, 0.7583], ["O", 0.0922, 0.0864, 0.9073], ["B", 0.121, 0.0303, 0.6288], ["O", 0.8018, 0.3891, 0.9586], ["O", 0.6608, 0.3662, 0.6148], ["O", 0.2055, 0.715, 0.9178], ["O", 0.971, 0.0183, 0.8308], ["B", 0.5972, 0.2337, 0.7484], ["O", 0.647, 0.3207, 0.4841], ["B", 0.1523, 0.1468, 0.9358], ["O", 0.1427, 0.1551, 0.7951], ["Al", 0.5034, 0.156, 0.5871], ["Al", 0.6007, 0.7299, 0.8818], ["O", 0.4915, 0.8713, 0.661], ["O", 0.8754, 0.2998, 0.7387], ["B", 0.3357, 0.1709, 0.5205], ["O", 0.4621, 0.7898, 0.8989], ["B", 0.8985, 0.8008, 0.504], ["O", 0.6209, 0.603, 0.4524], ["Al", 0.0575, 0.4788, 0.8796], ["O", 0.6553, 0.2146, 0.7133], ["O", 0.6269, 0.2093, 0.9674], ["O", 0.6317, 0.0309, 0.6549], ["O", 0.099, 0.5915, 0.4694], ["O", 0.1757, 0.3556, 0.6094], ["B", 0.6272, 0.0599, 0.4959], ["O", 0.8984, 0.7213, 0.6433], ["O", 0.2134, 0.7037, 0.5132], ["O", 0.6198, 0.9384, 0.9424], ["O", 0.6848, 0.652, 0.6938], ["Al", 0.2474, 0.389, 0.6558], ["O", 0.5876, 0.6491, 0.9711], ["O", 0.8495, 0.6941, 0.4984], ["B", 0.1977, 0.2542, 0.7909], ["O", 0.8151, 0.0457, 0.6931], ["O", 0.9438, 0.8779, 0.696], ["O", 0.9197, 0.6357, 0.7177], ["O", 0.8438, 0.3798, 0.8274], ["O", 0.5963, 0.4561, 0.6859], ["O", 0.7656, 0.3217, 0.5555], ["O", 0.7853, 0.8174, 0.7518], ["O", 0.5959, 0.0785, 0.4548], ["O", 0.2347, 0.2309, 0.9251], ["O", 0.0854, 0.3488, 0.6803], ["O", 0.1111, 0.526, 0.9277], ["O", 0.1786, 0.9244, 0.7814], ["O", 0.9663, 0.3598, 0.5926], ["Al", 0.5839, 0.6416, 0.504], ["Al", 0.0836, 0.4572, 0.5847], ["B", 0.5271, 0.9701, 0.6427], ["O", 0.0544, 0.5069, 0.7457], ["B", 0.8186, 0.3704, 0.8682], ["B", 0.8724, 0.0955, 0.8327], ["O", 0.3638, 0.3251, 0.9755], ["O", 0.3677, 0.8741, 0.5513], ["O", 0.2435, 0.5211, 0.7835], ["O", 0.3619, 0.1327, 0.5596], ["Al", 0.3282, 0.7225, 0.5511], ["O", 0.0035, 0.6721, 0.7856], ["Al", 0.0133, 0.8239, 0.6514], ["O", 0.7437, 0.7692, 0.8884], ["O", 0.8868, 0.7647, 0.8344], ["O", 0.552, 0.0084, 0.5228], ["B", 0.5966, 0.5731, 0.6855]]}, "definitions": "The barrier for holes is the channel's valence edge less the insulator's, and that for electrons is the insulator's conduction edge less the channel's. By our own rule, the glass's valence edge passes over one filled level for every 20 anions, which in oxides usually puts it 0.2 to 0.7 eV under the highest, and with nitrogen can put it further. Its conduction edge passes over up to as many empty levels that are spread over fewer than ten atoms.", "run_times": ["r²SCAN and HSE06 on the channel's crystal in our DFT code (8 atoms): 85 s on 16 vCPUs (Intel Xeon).", "melt, quench and vibrations of the glass with PET-MAD, 6 runs (130 atoms): 977 to 2,703 s each on 4 vCPUs (AMD EPYC, Intel Xeon).", "r²SCAN relaxation of the glass in our DFT code, 6 runs (130 atoms): 220 to 573 s each on 16 vCPUs (AMD EPYC, Intel Xeon).", "levels of the glass in our DFT code, once with HSE06 and twice with dielectric-dependent PBE0, 6 runs (130 atoms): 246 to 554 s each on 16 vCPUs (AMD EPYC, Intel Xeon).", "melt and quench of the insulator on the channel with PET-MAD, 10 runs (260 atoms): 550 to 1,714 s each on 16 vCPUs (AMD EPYC, Intel Xeon).", "r²SCAN relaxation of the stack in our DFT code, 10 runs (260 atoms): 220 to 495 s each on 16 vCPUs (AMD EPYC, Intel Xeon)."]}